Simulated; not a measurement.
{"formula": "SnGe2Si", "space_group": "I-42d", "property": "surface energy and band edges", "of": {"face": "(1 0 1)", "termination": "half a plane of Ge, with Sn at 0.65 Å beneath it as cut"}, "method": {"name": "r²SCAN on a slab, with HSE06 for the band edges that are marked so", "program": "dft", "known_error": "In our tests on ten faces, ionisation energies were on average 0.4 eV off in HSE06 and 0.8 in r²SCAN, and up to 1.1 and 1.7 too low (MgO), and seven faces' affinities 0.3 and 0.4 eV off on average, and up to 0.9 and 1.2; the surface energy is untested."}, "notes": ["The band edges are the crystal's own, and leave out the face's states in the gap.", "The cut leaves half of one plane on each side, and a face that ends in a whole plane can have very different values.", "The cut breaks 7.9 Sn–Ge (2.64 Å) and 2.6 Ge–Si (2.41 Å) bonds per nm², for the two new faces together.", "The slab is bare and stoichiometric. A learned potential (PET-OMat) chose its cut and starting positions, from which r²SCAN relaxed it, with its middle held. A reconstruction may have been missed.", "The values leave out spin–orbit coupling."], "caution": "Some of these results are doubtful; see the notes after them.", "structure": {"cell": {"a": 5.837, "c": 11.575}, "sites": [["Sn", "4a", 0, 0, 0], ["Ge", "8d", 0.2837, 0.25, 0.125], ["Si", "4b", 0, 0, 0.5]], "relaxed_in": "r²SCAN", "starting_structure": "a calculated one from the Alexandria database", "slab": {"atoms": 64, "thickness_A": 20.8, "surface_cell": {"a": 5.84, "b": 12.96, "gamma": 90.0}}}, "values": {"surface_energy_J_per_m2": 1.07, "ionisation_energy_eV": 4.43, "electron_affinity_eV": 3.76, "ionisation_energy_hse06_eV": 4.52, "electron_affinity_hse06_eV": 3.56, "gap_at_face_eV": 0.18, "empty_surface_states_below_conduction_bottom_eV": 0.49, "tensile_surface_stress_averaged_over_directions_N_per_m": 2.3, "outer_atoms_move_out_from_slab_middle_A": {"Ge": -0.15}}, "ground_state": {"method": "r²SCAN", "program": "dft", "energy_above_hull_meV_per_atom": 38, "magnetic_order": "none"}, "notes_on_the_results": {"notes": ["Relaxing moves Sn atoms by up to 1.2 Å, so the values are of a face that has rearranged, and may no longer end as it was cut.", "Another cut of this face gives 1.08 J/m², as the mean of its two sides.", "The remaining notes are on the crystal's structure and ground state.", "At its size, the gap in r²SCAN is typically 20 to 40% too narrow, by our tests, and can be under half the real one."]}, "run_times": {"this_property": ["The learned potential PET-OMat, first guess at the structure, which DFT may not use (8 atoms): 7 s on 4 vCPUs (AMD EPYC).", "The learned potential PET-OMat, screening and relaxations of candidate slabs, 3 runs (at most 128 atoms): from 51 s (1 face) to 6.2 min (13 faces) on 16 vCPUs, summing to 8.0 min.", "r²SCAN single point, 13 runs (cell with vacuum): from 18 s (48 atoms, 6 k-points) to 2.0 min (32 atoms, 100 k-points) on 16 vCPUs (AMD EPYC), summing to 10 min.", "r²SCAN single point, 6 runs: from 17 s (8 atoms, 140 k-points) to 1.7 min (8 atoms, 1,040 k-points) on 4 vCPUs (AMD EPYC), summing to 4.7 min.", "r²SCAN single point, 6 runs: from 7 s (8 atoms, 150 k-points) to 4.4 min (24 atoms, 64 k-points, cell with vacuum) on 4 vCPUs, summing to 8.7 min.", "r²SCAN single point (24 atoms, 25 k-points, cell with vacuum): 17 s on 16 vCPUs (AMD EPYC).", "r²SCAN relaxation in a fixed cell (24 atoms, 16 k-points, cell with vacuum, 6 steps): 4 s on one H100 GPU.", "r²SCAN relaxation in a fixed cell, 2 runs (cell with vacuum): 2.1 min (24 atoms, 16 k-points, 4 steps) and 2.9 min (48 atoms, 8 k-points, 6 steps) on 4 vCPUs (Intel Xeon 6975P-C).", "r²SCAN relaxation in a fixed cell (24 atoms, 36 k-points, cell with vacuum, 4 steps): 65 s on 16 vCPUs (AMD EPYC).", "r²SCAN relaxation in a fixed cell, 7 runs (cell with vacuum): from 32 s (24 atoms, 16 k-points, 7 steps) to 97 s (40 atoms, 36 k-points, 6 steps) on 16 vCPUs (AMD EPYC), summing to 6.7 min.", "r²SCAN single point with band energies, 4 runs (cell with vacuum): from 54 s (32 atoms, 20 k-points, bands at 29 k-points) to 2.2 min (64 atoms, 15 k-points, bands at 18 k-points) on 16 vCPUs (AMD EPYC), summing to 6.1 min.", "r²SCAN single point with band energies, 2 runs (8 atoms, bands at 1 k-point): 7 s (75 k-points) and 8 s (5×5×5 k-mesh) on 4 vCPUs (AMD EPYC).", "HSE06 single point with band energies (8 atoms, 75 k-points, bands at 5 k-points): 19 s on 16 vCPUs (AMD EPYC).", "HSE06 single point, 5 runs (cell with vacuum): from 38 s (24 atoms, 9 k-points) to 2.8 min (48 atoms, 6 k-points) on 16 vCPUs (AMD EPYC), summing to 8.1 min.", "Together these used 12 vCPU-hours and 4 s of an H100.", "These runs were for 5 cuts of its faces together."]}}